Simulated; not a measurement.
{"formula": "KNpS3", "space_group": "Pm-3m", "property": "electric field gradients and quadrupole couplings", "method": {"name": "r²SCAN+rVV10", "program": "dft", "known_error": "In our tests on 74 crystals, none a known magnet or with a U, 83 quadrupole couplings lay typically 10% from the measured ones, but small ones can be far off, and in four salts with nearly degenerate d orbitals Fe's Mössbauer splittings were mostly 1.6 to 3 times too large."}, "notes": ["The gradients are for atoms at rest. Vzz is the tensor's principal value of largest size. A coupling is the size of eQVzz/h, for the isotope's tabulated quadrupole moment Q (Stone, IAEA, INDC(NDS)-0833, 2021).", "Spin–orbit coupling is left out, which can move the gradients at and beside Np. In our tests it moved some heavy elements' by next to nothing, and Bi's in Bi₂Se₃ by over half.", "The remaining notes are on the crystal's structure and ground state.", "A partly filled 5f shell has several states in r²SCAN, and a calculation can end in one that is up to 0.1 eV per atom above the lowest, with another gap and another ranking of the magnetic orders.", "The ground state's moments on neptunium are the spins alone, without the orbital moments that spin–orbit coupling brings. The real moments on neptunium, and their order, may be quite different, or they may vanish.", "r²SCAN puts the filled 5f levels of neptunium too high and the empty ones too low, which can close a gap, and then makes its magnetic order unreliable.", "r²SCAN+rVV10 can give a metal moments that are too large, or that the real one lacks, and can choose the wrong order."], "caution": "Some of these results are doubtful; see the notes after them.", "structure": {"cell": {"a": 5.15}, "sites": [["K", "1a", 0, 0, 0], ["Np", "1b", 0.5, 0.5, 0.5], ["S", "3c", 0, 0.5, 0.5]], "relaxed_in": "r²SCAN+rVV10", "starting_structure": "a calculated one from the Alexandria database"}, "values": {"sites": {"K": {"Vzz_1e21_V_per_m2": -0.01}, "Np": {"Vzz_1e21_V_per_m2": null}, "S": {"Vzz_1e21_V_per_m2": 0.48, "asymmetry": 0.82, "Vzz_axis": "along ⟨100⟩ (towards a neighbouring Np)", "isotope": "33S", "quadrupole_coupling_size_MHz": 0.81, "highest_NQR_line_MHz": 0.449}}}, "ground_state": {"method": "r²SCAN+rVV10", "program": "dft", "energy_above_hull_meV_per_atom": 186, "magnetic_order": "ferromagnetic"}, "notes_on_the_results": {"notes": ["In 10²¹ V/m², Vzz comes out as −0.48 (asymmetry 0.00) at Np. That isn't given as a value, since the f shell may be partly filled, and this calculation can't be relied on for which of its orbitals are filled.", "At S, a coarser mesh of k-points changes the gradient by 6%.", "By Löwdin's projections, S's p orbital along the axis of Vzz holds 1.40 electrons, and the two across it 1.57 each on average. These counts move charge from anions to cations, so they compare only between sites with like neighbours, and to about 0.03 electron. In our tests an imbalance of under 0.2 electron followed the gradient poorly.", "At K, a coarser mesh of k-points may change the gradient by up to a quarter, or by 0.04 × 10²¹ V/m² where it is small.", "At K the asymmetry comes out as 0.00, and 39K's coupling and highest NQR line as 0.012 and 0.006 MHz. Only Vzz is given as a value, and it shows only that the gradient is near zero, since in a metal so small a one may be mostly the k-mesh's noise.", "The gradients are those of the magnetic state, whose order, uneven filling of the orbitals or slight distortion can give a site a gradient or an asymmetry that the structure's symmetry forbids. Where it makes a site's atoms differ, the largest is given. Vzz runs from −0.33 to +0.48 at S. An NQR line leaves out the hyperfine field of that order, which would split it.", "Where the asymmetry is near 1, Vzz's sign and axis say little."]}, "run_times": {"this_property": ["r²SCAN+rVV10 single point with electric field gradients, 2 runs (5 atoms, spin-polarised): 1.8 min (1,296 k-points) and 2.8 min (2,662 k-points) on 16 vCPUs (Intel Xeon).", "r²SCAN+rVV10 single point (5 atoms, 640 k-points, spin-polarised): 90 s on 4 vCPUs (Intel Xeon).", "Together these used 79 vCPU-minutes."]}}